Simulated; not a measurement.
{"formula": "Sr6MgAl", "space_group": "I4/mmm", "property": "electric field gradients and quadrupole couplings", "method": {"name": "r²SCAN", "program": "dft", "known_error": "In our tests on 74 crystals, 83 quadrupole couplings of various elements lay typically 10% from the measured ones, and within 25% four times in five, though small ones can be far off."}, "notes": ["The gradients are for atoms at rest. Vzz is the tensor's principal value of largest size. A coupling is the size of eQVzz/h, for the isotope's tabulated quadrupole moment Q (Stone, IAEA, INDC(NDS)-0833, 2021). A site's number counts its element's sites in the structure's order."], "caution": "Some of these results are doubtful; see the notes after them.", "values": {"sites": {"Sr1": {"Vzz_1e21_V_per_m2": -0.87, "asymmetry": 0.0, "isotope": "87Sr", "quadrupole_coupling_size_MHz": 6.4, "highest_NQR_line_MHz": 1.07}, "Sr2": {"Vzz_1e21_V_per_m2": -1.17, "asymmetry": 0.71, "isotope": "87Sr", "quadrupole_coupling_size_MHz": 8.61, "highest_NQR_line_MHz": 1.38}, "Mg": {"Vzz_1e21_V_per_m2": -0.38, "asymmetry": 0.0, "isotope": "25Mg", "quadrupole_coupling_size_MHz": 1.83, "highest_NQR_line_MHz": 0.55}, "Al": {"Vzz_1e21_V_per_m2": 0.38, "asymmetry": 0.0, "Vzz_axis": "along c", "isotope": "27Al", "quadrupole_coupling_size_MHz": 1.36, "highest_NQR_line_MHz": 0.407}}}, "structure": {"cell": {"a": 5.833, "c": 20.985}, "sites": [["Sr", "4e", 0, 0, 0.2497], ["Sr", "8g", 0, 0.5, 0.094], ["Mg", "2a", 0, 0, 0], ["Al", "2b", 0, 0, 0.5]], "relaxed_in": "r²SCAN", "starting_structure": "a calculated one from the Alexandria database"}, "ground_state": {"method": "r²SCAN", "program": "dft", "energy_above_hull_meV_per_atom": 48, "magnetic_order": "none"}, "notes_on_the_results": {"notes": ["At Al, a coarser mesh of k-points changes the gradient by 6%.", "By Löwdin's projections, Al's p orbital along the axis of Vzz holds 0.84 electrons, and the two across it 0.86 each on average. These counts move charge from anions to cations, so they compare only between sites with like neighbours, and to about 0.03 electron. In our tests an imbalance of under 0.2 electron followed the gradient poorly.", "At Sr1, Sr2 and Mg, a coarser mesh of k-points may change the gradient by up to a quarter, or by 0.04 × 10²¹ V/m² where it is small."]}, "run_times": {"this_property": ["r²SCAN single point with electric field gradients (8 atoms, 1,125 k-points): 7 s on 16 vCPUs (AMD EPYC).", "r²SCAN single point with electric field gradients (8 atoms, 512 k-points): 21 s on 4 vCPUs (AMD EPYC).", "r²SCAN single point (8 atoms, 243 k-points): 16 s on 4 vCPUs (AMD EPYC).", "Together these used 4.3 vCPU-minutes."]}}